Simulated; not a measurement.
{"formula": "Cs2SnGe3O9", "space_group": "P6_3/m", "property": "spin–orbit splittings at the band edges", "method": {"name": "r²SCAN with spin–orbit coupling", "program": "dft", "known_error": "In our tests on 11 semiconductors with no atom heavier than tellurium, r²SCAN's split-off energies were typically 5% under the measured ones (in Carrier and Wei, arXiv:cond-mat/0403409), while its gaps are usually too narrow, and its spin splittings have had only one test against measurement (Sakano et al., arXiv:1205.3005)."}, "notes": ["The bands, and so the gap, were made self-consistent with spin–orbit coupling, with no atom moved.", "The crystal has an inversion, which with time reversal keeps every level twofold, so no band's spins are split.", "The remaining notes are on the crystal's structure and ground state.", "The gap in r²SCAN is typically 20 to 30% too narrow, by our tests."], "structure": {"cell": {"a": 7.316, "c": 10.511}, "sites": [["Cs", "4f", "1/3", "2/3", 0.0592], ["Sn", "2b", 0, 0, 0], ["Ge", "6h", 0.3742, 0.2336, 0.25], ["O", "6h", 0.4951, 0.076, 0.25], ["O", "12i", 0.031, 0.2466, 0.6088]], "relaxed_in": "r²SCAN", "starting_structure": "a measured one from the Crystallography Open Database"}, "values": {"r²SCAN_gap_without_the_coupling_eV": 3.59, "r²SCAN_gap_with_the_coupling_eV": 3.59, "valence_top_at": "M", "conduction_bottom_at": "Γ", "valence_spin_splitting_meV": 0, "valence_spin_splitting_coefficient_α_eV_Å": 0, "conduction_spin_splitting_meV": 0, "conduction_spin_splitting_coefficient_α_eV_Å": 0}, "ground_state": {"method": "r²SCAN", "program": "dft", "energy_above_hull_meV_per_atom": 0, "magnetic_order": "none"}, "notes_on_the_results": {"notes": ["Without the coupling, neither edge is a threefold level that lies clear of the other bands, so no split-off energy is given."]}, "run_times": {"this_property": ["r²SCAN+SOC single point with band energies (30 atoms, 48 k-points, with a search for the band edges over many further k-points): 28 s on 16 vCPUs (AMD EPYC)."]}}